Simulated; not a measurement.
{"material": "amorphous Hf₃₂Te₆₈ oxide", "nominal_atomic_percent": {"Hf": 10.67, "O": 66.67, "Te": 22.67}, "how_its_cells_were_made": "The learned potential PET-MAD-S 1.6 cooled 6 melts of about 102 atoms (starting temperature 3900 to 4400 K) at 86 to 97 K/ps, with its pressure corrected to DFT's, to 45% of their starting temperature, and then to 300 K in a few ps. VASP, in r²SCAN+rVV10 without spin, then relaxed each glass's atoms and volume at 0 K. Springs kept the hot anions from pairing. So fast a quench leaves more disorder than a real glass has, and the composition may really crystallise or unmix.", "cell": "Number 3 of 6. One cell's values scatter about the glass's.", "atoms_in_the_cell": {"Hf": 11, "O": 68, "Te": 23}, "structure": {"method": "A learned potential's quench, last relaxed in r²SCAN+rVV10 by our DFT code.", "cubic_cell_side_angstrom": 11.779, "positions_angstrom": {"Hf": [[0.06, 1.29, 4.81], [6.78, 1.44, 2.96], [9.8, 4.08, 10.94], [3.98, 0.88, 5.19], [4.22, 2.59, 8.92], [9.42, 7.64, 2.79], [6.31, 7.16, 4.23], [0.69, 6.28, 3.77], [4.42, 4.26, 3.02], [0.27, 3.12, 1.75], [1.3, 0.43, 7.82]], "O": [[1.82, 10.4, 7.27], [10.64, 6.92, 4.37], [9.05, 8.84, 9.85], [7.94, 4.55, 10.66], [1.81, 7.91, 3.9], [0.85, 3.08, 4.07], [4.89, 0.39, 3.36], [1.24, 0.25, 3.3], [2.46, 7.94, 1.14], [3.97, 11.01, 11.31], [5.99, 0.51, 1.05], [11.01, 1.72, 2.8], [4.79, 2.42, 6.92], [5.58, 8.42, 5.6], [8.76, 11.78, 6.98], [4.53, 6.39, 7.28], [9.94, 3.84, 1.26], [3.93, 3.23, 10.89], [5.17, 9.89, 1.72], [8.1, 11.48, 11.05], [4.48, 7.5, 3.24], [8.58, 5.8, 2.76], [8.05, 3.09, 3.55], [7.88, 11.6, 3.43], [2.65, 5.16, 3.91], [7.14, 8.17, 2.56], [1.14, 5.66, 9.63], [10.34, 10.88, 8.89], [6.81, 6.6, 9.23], [4.0, 6.19, 10.06], [9.03, 8.44, 0.82], [9.37, 2.09, 10.7], [11.35, 7.45, 2.0], [7.69, 2.49, 7.23], [0.72, 5.36, 5.55], [5.82, 5.26, 3.92], [6.99, 6.37, 6.25], [3.66, 2.84, 4.38], [11.42, 0.8, 6.81], [5.2, 0.89, 9.47], [3.95, 9.87, 8.84], [4.29, 5.18, 1.2], [0.16, 3.73, 11.35], [9.54, 9.61, 3.03], [10.6, 9.2, 5.74], [0.44, 5.09, 2.16], [0.38, 1.22, 0.61], [1.46, 10.48, 1.02], [3.01, 4.33, 8.24], [3.23, 10.71, 4.83], [8.37, 7.84, 4.68], [9.99, 2.29, 5.48], [0.95, 10.83, 10.09], [2.37, 3.24, 1.48], [2.56, 1.64, 8.64], [4.52, 11.51, 6.82], [1.97, 1.18, 5.91], [8.12, 1.79, 1.31], [5.84, 3.97, 8.92], [6.18, 1.68, 4.99], [10.64, 4.2, 9.09], [10.62, 11.52, 4.36], [8.43, 8.95, 7.25], [0.17, 8.46, 11.27], [6.69, 8.68, 11.55], [11.75, 1.31, 9.38], [10.29, 6.17, 11.43], [5.58, 2.91, 2.28]], "Te": [[9.04, 10.57, 4.59], [6.36, 3.18, 6.13], [2.07, 3.95, 5.28], [8.53, 10.36, 8.49], [2.95, 4.47, 0.14], [11.09, 0.01, 10.52], [9.73, 7.62, 6.05], [1.85, 9.45, 11.31], [7.16, 9.68, 1.39], [8.12, 4.12, 2.02], [6.06, 7.57, 7.32], [4.3, 11.64, 1.54], [7.62, 1.46, 11.29], [6.1, 5.21, 10.28], [8.31, 7.63, 11.03], [5.18, 10.82, 9.85], [2.97, 6.19, 8.5], [0.67, 3.84, 9.45], [11.68, 11.75, 2.03], [3.12, 8.69, 2.79], [0.2, 6.7, 0.38], [3.5, 9.91, 6.55], [9.62, 1.73, 7.21]]}}, "density": {"method": "The volume that VASP's r²SCAN+rVV10 gave after the learned potential's quench.", "known_error": "It was 4% from the measured density (root mean square) in 45 oxide glasses and dense films.", "g_per_cm3": 6.08}, "thermal_conductivity": {"method": "Calculated by the harmonic theory of Allen and Feldman, in r²SCAN+rVV10 without spin, by our plane-wave PAW DFT code. That relaxed the cell's atoms again at its volume, to 0.003 eV/Å, and found its force constants by perturbation theory, at 500 eV and Γ. They were interpolated to 4×4×4 wavevectors, with the long-ranged forces of the Born charges. A mode's diffusivity sums its couplings to the others by the heat flux, and we gave that sum's delta function a Gaussian's standard deviation of 0.91 meV, which is four spacings of the lower half of the modes. The modes have Bose–Einstein statistics, and the structure is frozen at every temperature. Anharmonicity, the long free paths of sound waves, any electrons' heat and a film's interfaces are left out.", "known_error": "It usually reads low, and it failed its check on films. For about 55 bulk oxide glasses at room temperature, it gave a median 0.8 of the measured value, and 0.65 to 1.1 for eight in ten. About a quarter of those were measured as diffusivities, which we multiplied by our own heat capacities. For 19 oxide and nitride films the median was 0.8 too, but that range was 0.5 to 1.6, and it predicted the changes between one laboratory's films no better than assuming none. In–Zn and In–Ga–Zn oxides read 0.45 to 0.75, and no oxide of Hf or Zr could be checked. Other temperatures are nearly unchecked, and the cold values can be much lower still, as Si₃N₄'s was at 100 K.", "cautions": ["Some of these results are doubtful; see the notes after them."], "at_300_k_w_per_m_k": 0.481, "along_x_y_and_z_at_300_k_w_per_m_k": [0.493, 0.462, 0.489], "by_temperature_w_per_m_k": {"100 K": 0.281, "150 K": 0.357, "200 K": 0.412, "250 K": 0.452, "300 K": 0.481, "400 K": 0.519, "500 K": 0.541, "600 K": 0.554}, "notes_on_the_results": {"cautions": ["In this cell, some interpolated modes away from Γ are imaginary, and are left out."]}}, "dielectric_response": {"method": "Perturbation theory in r²SCAN+rVV10 by our DFT code, on a shifted 2×2×2 mesh, with the ions' part from the harmonic modes at Γ. One soft mode can dominate that part in a cell.", "known_error": "These weren't themselves checked against measurements. In 356 oxide cells both constants were a median 2% above those of a method in VASP, whose static constant erred by about 25% against measured oxides. That one was 1.6 to 1.8 times too high for five of nine films with much La or Zr, and only 0.4 to 0.6 of the four highest measured constants, those of Nb₂O₅, SrTa₂O₆, LaLuO₃ and a bismuth borate.", "electronic_dielectric_constant": 4.13, "static_dielectric_constant": 18.2, "mean_born_charges_e": {"Hf": 5.12, "O": -2.2, "Te": 4.04}}, "run_times": ["r²SCAN+rVV10 relaxation, perturbation theory with a field and Allen–Feldman sums in our DFT code (102 atoms): 1,001 s on 16 vCPUs (AMD EPYC)."]}